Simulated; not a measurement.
{"material": "amorphous SiO₂/largely crystalline HfO₂ with an oxide layer of 50% Gd and 50% Tm", "family": "dipole layers between amorphous silica and largely crystalline hafnia", "design": {"dopant": "Tm", "codopant": "Gd", "share": 50}, "added_cations_1e14_per_cm2": {"Gd": 3.63, "Tm": 3.63}, "method": "Learned potentials made this structure. NEP89 quenched the two films, and PET-MAD relaxed them, and then, with every mass set to 25 u, melted the middle of the stack at 5000 K, held it at 3200 K for 4.5 ps, cooled it to 1400 K in 9 ps and then to 100 K, and relaxed it. r²SCAN in VASP at 420 eV (PAW, Γ point, dipole correction) then relaxed it for up to 12 steps, towards 0.12 eV/Å. Atoms tagged 0 stayed where the potentials put them, and those tagged 2 moved as one body. A threshold shift is the vacuum step of a blank, which is the same stack with a layer of HfO₂, less this stack's. The learned potential is poor for open 4f shells, so it melted Y in place of Gd, and only the DFT relaxation tells the two apart. There Gd is trivalent, with its 4f electrons held in the core, so their levels are left out of the gap. The learned potential is poor for open 4f shells, so it melted Lu in place of Tm, and only the DFT relaxation tells the two apart. There Tm is trivalent, with its 4f electrons held in the core, so their levels are left out of the gap. Our DFT code has no PAW file of Eu, Gd or Yb with 4f in the core, so VASP calculated these cells. The undoped ones are our DFT code's.", "check_against_measurements": "This method missed its check: for six elements, differences between mean shifts were 0.32 V off, where 0.25 was allowed and predicting no change gives 0.44. That supports a large change's direction, and not its size. The other quantities are unchecked. Measured with Gd alone, in other stacks: about −0.35 V from a cap of unknown dose, though +0.11 V without the gate's silicon overlayer (Caraveo-Frescas et al., Applied Physics Letters, 2012). No measured shift was compared for Tm.", "limits": "There is no silicon channel, gate metal or fixed charge, and the layer was put at the interface by hand. The potentials have no explicit long-range electrostatics. PET-MAD's energies favour large dipoles more than r²SCAN's do, so it probably exaggerates differences between layers. The slab's free faces can set its gap. The melt's height is fixed by an assumed volume for each oxide, which the added thickness mostly repeats.", "note": "This is one small glass. Its step scatters from glass to glass by 0.6 to 1.2 V, depending on the layer, so only the mean of many is a prediction. A state's shares are of its weight inside VASP's PAW spheres, and another division would give other shares.", "caution": "Some of these results are doubtful; see the notes after them.", "zero_of_the_shifts": "The blank only adds HfO₂ to HfO₂, which should shift nothing, yet its vacuum step lies 0.26 ± 0.05 V from that of the stack with no layer, for an unknown cause. So the zero of these shifts is unsure by about that much, and those from the blank were mostly more negative than the measured ones.", "threshold_shift_of_all_cells_V": {"mean": -0.281, "standard_error": 0.082, "cells": 128, "mean_from_the_stack_with_no_layer": -0.016}, "r2SCAN": {"vacuum_step_hafnia_less_silica_eV": -0.942, "slab_gap_eV": 4.504, "highest_filled_state_shares": {"O": 0.94, "Si": 0.0, "Hf": 0.05, "Tm": 0.0, "Gd": 0.0}, "lowest_empty_state_shares": {"O": 0.26, "Si": 0.07, "Hf": 0.13, "Tm": 0.06, "Gd": 0.48}, "threshold_shift_V": -0.034, "largest_force_left_eV_per_angstrom": 0.319, "dopants": {"Gd": {"effective_coordination_number": 4.74, "oxygen_bond_angstrom": 2.267, "share_of_its_oxygens_on_Si": 0.5, "share_of_its_oxygens_on_Hf": 0.6}, "Tm": {"effective_coordination_number": 5.2, "oxygen_bond_angstrom": 2.215, "share_of_its_oxygens_on_Si": 0.33, "share_of_its_oxygens_on_Hf": 0.72}}, "Si_O_Si_bridges": 42, "oxygens_on_one_Si": 13, "O_O_bonds": 0}, "structure_from_the_learned_potentials": {"cell_angstrom": [10.5, 10.5, 29.0], "elements": "O O O O O O Si O Si Si Si O O O O O Si Si Si O O O O O O Si Si Si O O O Si O O O O Si O O O O Si O O O O Si Si O O Si Si O O Si O O O O O Si Si Si Si O O O Si O O O Si O O Hf O O Hf O Hf O O O Hf O Hf O O O O Hf O Hf Hf Hf Hf O O O O O O Hf O O O Hf O Hf O O O O Hf O O Hf Hf O O O Hf O O Hf O Hf O O O Hf Hf O O O Hf Hf O O O O Hf O O Tm O Gd O Gd Gd O O O Tm O O O O O Tm Tm O O Gd", "tags": "10111001101101000101001001100010000101111001000010001111001111100101010121112212222122111221211121121122211112112222121221122112211122122111222111111111111111111111", "positions_angstrom": [[8.116, 2.737, 9.695], [5.072, 6.774, 6.331], [7.588, 5.447, 9.365], [8.431, 4.318, 11.763], [0.129, 8.301, 11.698], [7.881, 7.636, 5.994], [1.552, 8.604, 6.336], [6.344, 7.049, 10.771], [3.177, 6.011, 9.534], [4.148, 9.952, 6.168], [6.997, 10.162, 11.16], [3.964, 7.411, 9.733], [2.979, 3.093, 6.238], [2.86, 4.152, 13.308], [3.766, 5.393, 8.06], [9.77, 1.144, 8.425], [4.413, 2.364, 6.469], [4.98, 7.951, 10.916], [8.202, 1.289, 8.829], [3.507, 5.16, 10.985], [1.189, 4.68, 7.82], [5.832, 3.13, 6.161], [5.981, 0.795, 16.47], [2.469, 7.542, 7.2], [9.342, 5.638, 5.272], [0.183, 8.27, 13.318], [4.534, 1.066, 11.496], [9.357, 4.074, 5.719], [6.7, 7.83, 8.185], [0.802, 9.751, 7.2], [1.546, 6.313, 9.574], [0.252, 5.694, 8.681], [4.373, 0.968, 5.621], [9.897, 6.681, 7.68], [2.63, 5.498, 5.738], [8.74, 7.87, 9.902], [3.447, 0.871, 8.622], [6.253, 1.153, 11.552], [0.298, 9.759, 9.691], [4.16, 2.651, 11.354], [9.096, 8.219, 13.806], [7.42, 2.819, 6.441], [1.883, 1.278, 8.439], [5.399, 4.278, 12.956], [0.444, 3.66, 5.631], [4.423, 2.023, 8.058], [1.805, 4.212, 6.363], [0.62, 0.262, 8.439], [7.022, 6.906, 13.865], [3.784, 10.035, 7.761], [9.432, 7.019, 6.14], [6.34, 7.835, 6.608], [5.619, 9.405, 10.609], [9.969, 4.786, 9.735], [7.354, 7.063, 9.499], [6.838, 5.959, 16.569], [8.34, 2.939, 5.033], [7.462, 1.465, 7.374], [0.624, 6.698, 13.55], [3.731, 0.553, 10.178], [3.99, 4.002, 12.148], [7.463, 8.489, 13.88], [8.385, 5.771, 16.94], [3.541, 6.37, 6.786], [8.438, 3.956, 7.117], [7.426, 0.121, 9.548], [2.795, 9.296, 5.463], [8.474, 4.284, 10.113], [5.598, 9.187, 6.043], [8.676, 10.003, 11.444], [0.24, 7.899, 5.597], [9.683, 9.027, 10.614], [7.703, 3.128, 21.949], [1.427, 5.183, 19.166], [2.629, 6.668, 19.811], [8.369, 9.625, 17.93], [7.702, 10.129, 21.949], [3.864, 1.374, 22.446], [3.412, 1.227, 15.546], [1.198, 6.623, 23.541], [7.746, 1.376, 23.906], [10.23, 6.625, 22.147], [10.23, 3.125, 22.149], [8.077, 3.141, 19.378], [2.493, 4.874, 23.917], [1.199, 3.123, 23.542], [4.893, 4.246, 16.222], [2.845, 10.383, 17.98], [8.724, 1.427, 20.277], [7.746, 4.876, 23.904], [6.453, 3.123, 23.536], [3.591, 8.437, 20.332], [9.116, 4.874, 22.433], [0.019, 1.437, 17.812], [5.035, 4.744, 18.247], [7.795, 10.212, 19.774], [0.052, 1.374, 23.962], [1.19, 8.059, 19.415], [10.374, 10.335, 16.544], [5.306, 1.373, 23.967], [8.673, 4.433, 17.837], [0.542, 2.804, 19.176], [1.199, 10.123, 23.542], [0.052, 4.875, 23.963], [2.452, 6.627, 21.96], [7.571, 4.311, 14.404], [8.029, 6.525, 19.857], [8.892, 4.813, 20.34], [2.362, 3.305, 19.827], [10.229, 10.124, 22.15], [1.158, 9.305, 13.976], [3.224, 1.386, 20.203], [4.977, 10.124, 22.154], [6.453, 6.623, 23.535], [2.493, 1.377, 23.918], [5.306, 8.373, 23.967], [2.97, 7.05, 16.325], [9.116, 1.374, 22.434], [8.592, 1.843, 17.677], [2.451, 3.128, 21.958], [7.704, 6.628, 21.948], [5.884, 5.372, 14.803], [3.783, 6.499, 18.066], [2.494, 8.376, 23.915], [3.865, 8.374, 22.444], [3.675, 8.84, 15.598], [10.273, 8.718, 17.996], [5.306, 4.874, 23.966], [7.745, 8.375, 23.903], [6.0, 0.124, 19.411], [2.279, 9.935, 19.802], [7.854, 0.424, 16.172], [0.052, 8.373, 23.964], [4.977, 3.124, 22.154], [3.482, 3.252, 18.138], [6.453, 10.123, 23.536], [9.117, 8.374, 22.433], [0.352, 10.391, 19.145], [6.323, 5.944, 19.276], [8.737, 8.396, 20.287], [4.977, 6.623, 22.152], [3.864, 4.873, 22.445], [2.451, 10.13, 21.959], [3.774, 4.867, 20.259], [0.453, 4.606, 17.341], [6.178, 3.159, 18.886], [8.984, 5.753, 13.635], [9.526, 5.696, 15.804], [4.64, 1.221, 18.149], [2.743, 6.446, 13.0], [4.18, 7.798, 12.278], [7.071, 9.212, 15.266], [6.762, 9.415, 12.772], [4.945, 10.298, 14.742], [1.249, 8.054, 16.729], [4.079, 6.368, 14.719], [8.988, 6.937, 18.007], [4.169, 0.464, 12.908], [2.01, 5.272, 16.102], [1.959, 10.1, 15.778], [2.948, 3.317, 15.586], [7.928, 1.368, 14.46], [0.971, 2.674, 16.51], [7.277, 2.756, 12.956]]}, "structure_after_r2SCAN": {"cell_angstrom": [10.5, 10.5, 29.0], "elements": "O O O O O O Si O Si Si Si O O O O O Si Si Si O O O O O O Si Si Si O O O Si O O O O Si O O O O Si O O O O Si Si O O Si Si O O Si O O O O O Si Si Si Si O O O Si O O O Si O O Hf O O Hf O Hf O O O Hf O Hf O O O O Hf O Hf Hf Hf Hf O O O O O O Hf O O O Hf O Hf O O O O Hf O O Hf Hf O O O Hf O O Hf O Hf O O O Hf Hf O O O Hf Hf O O O O Hf O O Tm O Gd O Gd Gd O O O Tm O O O O O Tm Tm O O Gd", "tags": "10111001101101000101001001100010000101111001000010001111001111100101010121112212222122111221211121121122211112112222121221122112211122122111222111111111111111111111", "positions_angstrom": [[8.124, 2.747, 9.676], [5.072, 6.774, 6.331], [7.548, 5.447, 9.3], [8.237, 4.427, 11.72], [-0.036, 8.254, 11.812], [7.881, 7.636, 5.994], [1.552, 8.604, 6.336], [6.275, 7.037, 10.75], [3.125, 6.08, 9.452], [4.148, 9.952, 6.168], [6.888, 10.247, 11.067], [3.932, 7.464, 9.614], [2.979, 3.093, 6.238], [2.326, 4.327, 13.059], [3.766, 5.393, 8.06], [9.77, 1.144, 8.425], [4.413, 2.364, 6.469], [4.933, 8.0, 10.81], [8.202, 1.289, 8.829], [3.341, 5.249, 10.864], [1.189, 4.68, 7.82], [5.832, 3.13, 6.161], [5.358, 1.134, 16.371], [2.469, 7.542, 7.2], [9.342, 5.638, 5.272], [-0.186, 8.714, 13.416], [4.406, 1.21, 11.461], [9.357, 4.074, 5.719], [6.7, 7.83, 8.185], [0.802, 9.751, 7.2], [1.494, 6.411, 9.533], [0.252, 5.694, 8.681], [4.373, 0.968, 5.621], [9.897, 6.681, 7.68], [2.63, 5.498, 5.738], [8.715, 7.826, 9.912], [3.447, 0.871, 8.622], [6.085, 1.255, 11.384], [0.279, 9.729, 9.701], [3.974, 2.782, 11.302], [8.72, 8.413, 13.792], [7.42, 2.819, 6.441], [1.883, 1.278, 8.439], [4.897, 4.491, 12.972], [0.444, 3.66, 5.631], [4.423, 2.023, 8.058], [1.805, 4.212, 6.363], [0.62, 0.262, 8.439], [6.549, 7.222, 13.791], [3.784, 10.035, 7.761], [9.432, 7.019, 6.14], [6.34, 7.835, 6.608], [5.597, 9.407, 10.431], [9.943, 4.811, 9.746], [7.317, 7.053, 9.494], [6.146, 6.365, 16.378], [8.34, 2.939, 5.033], [7.462, 1.465, 7.374], [0.676, 7.44, 14.03], [3.654, 0.573, 10.183], [3.594, 4.126, 12.068], [7.081, 8.77, 13.849], [7.68, 6.175, 16.791], [3.541, 6.37, 6.786], [8.438, 3.956, 7.117], [7.381, 0.141, 9.492], [2.795, 9.296, 5.463], [8.427, 4.304, 10.09], [5.598, 9.187, 6.043], [8.593, 10.011, 11.372], [0.24, 7.899, 5.597], [9.62, 9.02, 10.608], [6.695, 3.59, 21.748], [0.556, 5.603, 18.94], [1.757, 7.098, 19.524], [7.496, 9.989, 17.816], [6.694, 10.591, 21.748], [2.856, 1.836, 22.245], [2.854, 1.547, 15.526], [0.191, 7.085, 23.34], [6.738, 1.838, 23.705], [9.223, 7.087, 21.946], [9.222, 3.587, 21.948], [7.25, 3.554, 19.099], [1.485, 5.336, 23.716], [0.191, 3.585, 23.341], [4.188, 4.615, 16.026], [1.598, 11.151, 17.847], [7.742, 1.874, 20.104], [6.738, 5.338, 23.703], [5.445, 3.585, 23.335], [2.655, 8.902, 20.109], [8.108, 5.336, 22.232], [-0.576, 1.728, 17.692], [4.143, 5.196, 18.001], [6.858, 10.639, 19.601], [-0.955, 1.836, 23.761], [0.293, 8.483, 19.28], [9.501, 10.667, 16.429], [4.299, 1.835, 23.766], [7.935, 4.785, 17.592], [-0.268, 3.235, 18.944], [0.191, 10.585, 23.341], [-0.956, 5.337, 23.762], [1.445, 7.089, 21.759], [7.016, 4.683, 14.296], [7.02, 6.988, 19.681], [7.861, 5.263, 20.121], [1.516, 3.757, 19.656], [9.221, 10.585, 21.949], [0.367, 10.128, 13.783], [2.334, 1.841, 20.062], [3.969, 10.586, 21.953], [5.445, 7.084, 23.334], [1.486, 1.839, 23.717], [4.298, 8.834, 23.766], [1.936, 7.377, 15.901], [8.108, 1.836, 22.233], [7.973, 2.218, 17.528], [1.443, 3.59, 21.758], [6.696, 7.089, 21.748], [5.258, 5.739, 14.661], [2.784, 6.858, 17.727], [1.486, 8.838, 23.714], [2.858, 8.835, 22.243], [2.816, 9.199, 15.493], [9.389, 9.082, 17.884], [4.298, 5.335, 23.766], [6.737, 8.837, 23.702], [5.06, 0.492, 19.204], [1.312, 10.375, 19.682], [7.275, 0.801, 16.115], [-0.956, 8.834, 23.763], [3.969, 3.585, 21.953], [2.635, 3.721, 17.953], [5.445, 10.584, 23.335], [8.109, 8.835, 22.232], [-0.63, 10.748, 19.108], [5.331, 6.46, 19.025], [7.756, 8.826, 20.13], [3.97, 7.085, 21.951], [2.856, 5.335, 22.244], [1.443, 10.592, 21.758], [2.848, 5.336, 20.085], [-0.301, 4.823, 17.137], [5.359, 3.61, 18.587], [8.457, 6.016, 13.544], [8.888, 6.139, 15.71], [3.819, 1.694, 17.906], [2.324, 6.772, 12.632], [4.053, 7.906, 12.133], [6.56, 9.543, 15.159], [6.589, 9.632, 12.621], [4.338, 10.524, 14.815], [0.39, 8.472, 16.615], [3.424, 6.68, 14.496], [8.146, 7.324, 17.905], [3.99, 0.69, 12.89], [1.229, 5.469, 15.848], [1.195, 10.601, 15.682], [2.267, 3.654, 15.349], [7.465, 1.707, 14.395], [0.316, 2.87, 16.256], [6.83, 3.009, 12.891]]}, "notes_on_the_results": {"known_limit": "Where our DFT code holds a lanthanide's 4f shell in the core, it uses pslibrary's PAW files with an added f projector. That projector was set by agreement with VASP, so a repeat in VASP isn't wholly independent. "}, "run_times": ["melt and quench of 2 cells with the learned potential PET-MAD, 64 runs (164 atoms): 3,252 to 5,712 s each on 4 vCPUs (AMD EPYC, Intel Xeon).", "r²SCAN relaxation in VASP, 128 runs (164 atoms): 1,380 to 11,804 s each on 16 vCPUs (AMD EPYC, Intel Xeon).", "HSE06 single point in VASP, 4 runs (164 atoms): 1,364 to 2,276 s each on 16 vCPUs (AMD EPYC)."]}